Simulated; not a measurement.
{"formula": "LaMgGa3", "space_group": "I-4m2", "property": "optical response and colour of a metal", "method": {"name": "r²SCAN", "program": "dft", "known_error": "In our tests on 21 metals, its reflectance near 633 nm missed the measured one by 4 percentage points in the median, but by 19 to 28 in copper, TiN and AuAl₂, and in an earlier test by 38 in VN."}, "notes": ["The spectrum is that of independent particles, without local fields or spin–orbit coupling. The free electrons' damping isn't calculated, but taken as 0.1 eV. The transitions between bands are smeared by 0.1 eV, and their lifetimes, which would smooth peaks and dips, are left out.", "A reflectance is a flat surface's at normal incidence, and the colour is that of its mirror reflection in daylight. They and ε are means over polarisations. The film is free-standing and has that mean ε, and the sunlight is AM1.5G. The sphere is far smaller than the wavelength, and a value for a range is a mean over photon energy. The dip is the lowest clear local minimum from 390 to 750 nm, and its place is only rough.", "r²SCAN misplaces the f levels of La, so the transitions from or to them are unreliable.", "The lowest plasmon is taken as the first energy at which ε₁ rises through zero with an ε₂ under 2, or under 5 if that zero is sharp. The strongest peak of energy loss can lie far higher. Over 8 eV ε₁ often grazes zero, so the plasmon can be many eV wide, and another zero could have counted. Its energy hasn't been tested against measurement."], "values": {"unscreened_plasma_energy_of_free_electrons_eV": 3.76, "least_unscreened_plasma_energy_over_polarisations_eV": 3.43, "polarisation_of_plasmon_and_onset": "along c", "lowest_plasmon_eV": 13.08, "interband_onset_eV": null, "reflectance_percent": {"450 nm": 59, "550 nm": 57, "633 nm": 56, "650 nm": 56}, "permittivity_at_633_nm": {"ε1": 2.9, "ε2": 26}, "dip_in_reflectance": {"wavelength_nm": 700, "reflectance_percent": 55}, "interband_ε2": {"0.5 eV": 53, "0.75 eV": 27, "1 eV": 38, "1.25 eV": 31, "1.5 eV": 27, "2 eV": 25, "3 eV": 20, "5 eV": 6.8}, "colour_CIELAB": {"L*": 80, "a*": 0, "b*": -1, "C*": 1}, "sunlight_absorbed_by_an_opaque_piece_percent": 40, "daylight_through_a_10_nm_film_percent": 17, "width_of_hyperbolic_range_eV": 0.0, "absorption_of_a_small_sphere_in_water_um2_per_um3": {"400 to 700 nm": 11, "700 to 1350 nm": 4.7}, "mean_interband_ε2_from_800_to_2500_nm": 32}, "structure": {"cell": {"a": 4.347, "c": 11.214}, "sites": [["La", "2a", 0, 0, 0], ["Mg", "2c", 0, 0.5, 0.25], ["Ga", "2d", 0, 0.5, 0.75], ["Ga", "4e", 0, 0, 0.3892]], "relaxed_in": "r²SCAN", "starting_structure": "a calculated one from the Alexandria database"}, "ground_state": {"method": "r²SCAN", "program": "dft", "energy_above_hull_meV_per_atom": 5, "magnetic_order": "none"}, "notes_on_the_results": {"notes": ["The free electrons' plasma energy is 3.76 eV (3.4 across c and 4.4 along c). The plasmon is given for light polarised along c, where the crystal conducts best. That polarisation's ε₁ first rises through zero at 0.89 eV, but with an ε₂ of 30 that is too damped to count as a plasmon. The lowest zero that is sharp, or has little loss, is the plasmon at 13.08 eV.", "Up to 8 eV, the mean ε₂ of the transitions between bands has a local peak of 40 at 1.1 eV. For light polarised along c, the ε₂ of the transitions between bands is already over 1 at 0.3 eV, the lowest energy that is looked at, so no onset is given. A clear window, in which it stays under 1 just above the plasmon, is looked for only where the plasmon lies under 5 eV.", "At 633 nm, by axis, ε is 5.6 + 25i across c and −2.3 + 26i along c. Depending on the polarisation, it reflects 54% across c and 59% along c, a contrast of 5 points.", "The absorption of a small sphere of it in water has no strong, clear peak between 0.5 and 5 eV, but rises to 76 μm² per μm³ by 5 eV. The sphere's plasmon needs ε₁ near −3.5 and a small ε₂.", "From 1.28 eV to 2.32 eV, ε₁ is negative for one polarisation and positive for another, and that is the widest of several such stretches. But to count as hyperbolic it has to be larger in size than ε₂ in both, and no such range is 0.05 eV wide. Within that stretch it comes nearest at 2.04 eV, where ε is 5.0 + 26i across c and −2.8 + 25i along c."]}, "run_times": {"this_property": ["r²SCAN single point with independent-particle optics (5 atoms, 576 k-points, 43 empty bands, k·p interpolation between the k-points): 13 min on 4 vCPUs (AMD EPYC)."]}}